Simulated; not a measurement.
{"formula": "La3PtCu", "space_group": "C2/m", "property": "plasma frequency and Fermi velocity", "method": {"name": "r²SCAN", "program": "The DFT code and BoltzTraP2 26.3.1", "known_error": "In our tests on 28 metals, its plasma frequencies missed the measured ones by 13% in the median and were mostly too high, most of all in the magnets Fe and FeSn, at 1.7 and 2.6 times the measured."}, "notes": ["BoltzTraP2 interpolated the bands from 5127 irreducible k-points. The sums over the Fermi surface are at 300 K, without spin–orbit coupling. The plasma frequency is Drude's, unscreened. All electrons are taken to have one mean free path λ, which isn't calculated. Correlations that make electrons heavier are left out.", "These are the figures of the magnetic order that is given, and can change much with that order."], "caution": "The crystal's structure or ground state is in some doubt; see the notes after the results.", "values": {"plasma_frequency_eV": 2.54, "rms_fermi_velocity_1e5_m_per_s": 2.83, "resistivity_times_mean_free_path_1e-16_ohm_m2": 23.5, "lowest_plasma_frequency_eV": 2.02, "highest_plasma_frequency_eV": 3.15, "resistivity_times_mean_free_path_along_best_axis_1e-16_ohm_m2": 16.4, "resistivity_times_mean_free_path_along_worst_axis_1e-16_ohm_m2": 33.8, "spin_polarisation_of_current_percent": 3}, "structure": {"cell": {"a": 20.572, "b": 4.044, "c": 6.983, "beta": 99.85}, "sites": [["La", "4i", 0.0078, 0, 0.2506], ["La", "4i", 0.1802, 0, 0.1165], ["La", "4i", 0.3655, 0, 0.398], ["Pt", "4i", 0.4221, 0, 0.9804], ["Cu", "4i", 0.2383, 0, 0.5942]], "relaxed_in": "r²SCAN", "starting_structure": "a calculated one from the Alexandria database"}, "ground_state": {"method": "r²SCAN", "program": "dft", "energy_above_hull_meV_per_atom": 70, "magnetic_order": "ferromagnetic", "kind_of_order_is_decided_in_this_method": false}, "notes_on_the_results": {"notes": ["The plasma frequency is 3.15 eV along b, 2.31 at 19° from the normal to the ab plane and 2.02 at 19° from a, with a root mean square of 2.54.", "The resistivity times λ is 16.4 × 10⁻¹⁶ Ω m² along b, 27.1 at 30° from the normal to the ab plane and 33.8 at 12° from [10−1], with a harmonic mean of 23.5.", "The mean plasma frequency is 1.82 eV for the majority spin and 1.77 eV for the minority spin, which add in squares. In these sums the two spins have 0.42 and 0.46 states per eV and atom, with root-mean-square velocities of 2.93 and 2.74 × 10⁵ m/s. With one relaxation time, the current's spin polarisation is 3%, in favour of the majority spin.", "The remaining notes are on the crystal's structure and ground state.", "The magnetic order is undecided, since the lowest states are too close to rank with confidence. DFT often gives a metal weak moments that the real one lacks, so this one's may not be real."]}, "run_times": {"this_property": ["r²SCAN single point with band energies, 20 runs (10 atoms, 336 k-points, spin-polarised): from 50 s (bands at 86 k-points) to 2.1 min (bands at 446 k-points) on 16 vCPUs (AMD EPYC), summing to 32 min.", "BoltzTraP2, band interpolation and Boltzmann transport, 4 runs (10 atoms, 16 bands): from 4 s (86 irreducible k-points) to 15 s (1,785 irreducible k-points) on 4 vCPUs (Intel Xeon), summing to 28 s.", "BoltzTraP2, band interpolation and Boltzmann transport (10 atoms, 16 bands, 5,127 irreducible k-points): 1.7 min on 32 vCPUs (AMD EPYC).", "Together these used 9.5 vCPU-hours."]}}